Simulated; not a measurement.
{"formula": "CrPt6Ag", "space_group": "P4/mmm", "property": "Bader charges", "method": {"name": "r²SCAN, with Bader's analysis of the density", "program": "our DFT code", "known_error": "In our tests on over 100 crystals, our DFT code's and VASP's mean charges of an element differed by 0.01 e in the median, and by about 0.3 e at most, in perchlorates, where our DFT code's match a calculation with all the electrons."}, "notes": ["Sites are numbered by element in the order of the structure's list, and are given only where an element's atoms differ by 0.05 e or more.", "A Bader charge is not an oxidation state: in a salt it's usually smaller, and in an alloy it also counts how the atoms share the space.", "Our own script averages the atoms' charges, and gives any maximum of the density on a bond between two like atoms of a non-metal or metalloid to those atoms.", "Electrons between the atoms, as in an electride, count as an atom's unless the density has a maximum there.", "The values leave out spin–orbit coupling.", "The remaining notes are on the crystal's structure and ground state.", "r²SCAN puts the magnetic metals Cr, Fe and Co too low in energy beside many of their compounds, so one that has been made can seem unstable, most of all where that element is among its competing phases.", "r²SCAN can give a metal moments that are too large, or that the real one lacks, and can choose the wrong order."], "structure": {"cell": {"a": 3.934, "c": 7.855}, "sites": [["Cr", "1a", 0, 0, 0], ["Pt", "1c", 0.5, 0.5, 0], ["Pt", "1d", 0.5, 0.5, 0.5], ["Pt", "4i", 0, 0.5, 0.2405], ["Ag", "1b", 0, 0, 0.5]], "relaxed_in": "r²SCAN", "starting_structure": "a calculated one from the Alexandria database"}, "values": {"mean_charges_e": {"Cr": 1.24, "Pt": -0.26, "Ag": 0.31}, "charges_of_unlike_sites_e": {"Pt1": -0.3, "Pt2": -0.17, "Pt3": -0.27}, "mean_basin_volumes_Å3": {"Cr": 9.2, "Pt": 16.5, "Ag": 13.5}}, "ground_state": {"method": "r²SCAN", "program": "our DFT code", "energy_above_hull_meV_per_atom": 22, "magnetic_order": "antiferromagnetic"}, "run_times": {"this_property": ["Our DFT code, r²SCAN single point with Bader charges (16 atoms, 392 k-points, spin-polarised): 34 s on 16 vCPUs (AMD EPYC)."]}}